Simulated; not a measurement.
{"formula": "CaCo2As2", "space_group": "I4/mmm", "property": "surface energy and work function", "of": {"face": "(1 0 1)", "termination": "As, with Co at 0.42 Å beneath it as cut"}, "method": {"name": "r²SCAN on a slab", "program": "dft", "known_error": "In our r²SCAN tests on four faces of Fe and Ni, work functions were 0.25 to 1.0 eV too low, and Fe's mean surface energy matched measurement; other magnets' are untested."}, "notes": ["Those differ slightly, which adds to the error of any difference between the runs, and can by itself fail a check.", "The surface stress is rough: in our test on one face of a metal, it went from 0.8 to 1.9 N/m with the mesh and the thickness.", "The moments are sizes, for each element's outermost atoms, however deep those lie. Each is within a sphere whose radius is about 0.4 of its atom's shortest bond, so a change in that bond at the face changes the value by that alone.", "The cut breaks 18.4 Ca–As (3.15 Å), 9.2 Co–As (2.31 Å), 9.2 Co–Co (2.83 Å) and 4.6 As–As (2.75 Å) bonds per nm², for the two new faces together.", "The slab is bare and stoichiometric. A learned potential (PET-OMat) chose its cut and starting positions, from which r²SCAN relaxed it. A reconstruction may have been missed, and no other thickness was tried.", "The remaining notes are on the crystal's structure and ground state.", "r²SCAN puts the magnetic metals Cr, Fe and Co too low in energy beside many of their compounds, so one that has been made can seem unstable, most of all where that element is among its competing phases.", "r²SCAN can give a metal moments that are too large, or that the real one lacks, and can choose the wrong order."], "caution": "Some of these results are doubtful; see the notes after them.", "values": {"surface_energy_J_per_m2": 1.08, "work_function_eV": 4.76, "tensile_surface_stress_averaged_over_directions_N_per_m": 0.5, "outer_atoms_move_out_from_slab_middle_A": {"As": 0.08}, "moment_within_spheres_of_topmost_atoms_μB": {"Co": 1.43}, "their_moment_within_spheres_in_the_crystal_μB": {"Co": 0.86}}, "structure": {"cell": {"a": 4.005, "c": 10.099}, "sites": [["Ca", "2a", 0, 0, 0], ["Co", "4d", 0, 0.5, 0.25], ["As", "4e", 0, 0, 0.3638]], "relaxed_in": "r²SCAN", "starting_structure": "a calculated one from the Materials Project", "slab": {"atoms": 15, "thickness_A": 11.2, "surface_cell": {"a": 4.01, "b": 5.79, "gamma": 110.2}}}, "ground_state": {"method": "r²SCAN", "program": "dft", "energy_above_hull_meV_per_atom": 1, "magnetic_order": "ferromagnetic"}, "notes_on_the_results": {"notes": ["The slab was started in the crystal's magnetic order, and no other was tried, but the spins of some Co atoms near a face turned over.", "Another cut of this face gives 1.29 J/m²."]}, "run_times": {"this_property": ["The learned potential PET-OMat, first guess at the structure, which DFT may not use (5 atoms): 6 s on 4 vCPUs (Intel Xeon).", "The learned potential PET-OMat, screening and relaxations of candidate slabs, 3 runs (at most 96 atoms): from 40 s (1 face) to 1.9 min (12 faces) on 16 vCPUs (AMD EPYC), summing to 3.2 min.", "r²SCAN relaxation in a fixed cell, 2 runs (spin-polarised, cell with vacuum): 6.5 min (15 atoms, 81 k-points, 9 steps) and 23 min (20 atoms, 45 k-points, 5 steps) on 16 vCPUs (AMD EPYC).", "r²SCAN single point, 8 runs (spin-polarised): from 28 s (5 atoms, 3,528 k-points) to 2.6 min (30 atoms, 100 k-points, cell with vacuum) on 16 vCPUs (AMD EPYC), summing to 11 min.", "r²SCAN single point, 2 runs (5 atoms, 2,548 k-points, spin-polarised): 75 s to 2.4 min each on 4 vCPUs (AMD EPYC).", "r²SCAN relaxation in a fixed cell, 3 runs (spin-polarised, cell with vacuum): from 50 s (15 atoms, 81 k-points, 9 steps) to 2.3 min (30 atoms, 36 k-points, 6 steps) on 16 vCPUs (AMD EPYC), summing to 4.9 min.", "Together these used 13 vCPU-hours.", "These runs were for 5 cuts of its faces together."]}}